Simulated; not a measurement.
{"material": "amorphous La₀.₇B₀.₃O₁.₅ on GaAs", "family": "amorphous insulators on silicon, germanium and other cubic channels", "design": {"channel": "GaAs", "host": "La", "guest": "B", "share": 0.3, "nitrogen": 0}, "what": "one periodic stack of amorphous La₀.₇B₀.₃O₁.₅ and GaAs(001), with two interfaces", "formula": "Ga48La35As40B15O87", "method": "A stack is periodic, with two abrupt interfaces on GaAs(001), and has no native oxide, interlayer, hydrogen or fixed charge. Both of the channel's faces end in Ga. The insulator has just enough extra anions to take the electrons of the faces' cut bonds. The insulator was melted and quenched between the faces by the learned potential PET-MAD, with every mass set to 25 u, under restraints that keep the channel whole, its back bonds free of anions, the anions apart and the film unpolarised. Then r²SCAN relaxed it for up to about eight steps at one k-point, with the channel's inner planes held, and lined up the two sides by the potentials at their atoms. The insulator's edges are medians over 6 cells of the glass alone, which PET-MAD quenched and r²SCAN relaxed. They are from PBE0 with 1/ε∞ of exact exchange, in one snapshot of PET-MAD's zero-point and 300 K vibrations. The channel's edges are HSE06's at r²SCAN's lattice, with the valence edge raised as spin–orbit coupling raises r²SCAN's. The code is our DFT code, but for the channel's lattice and spin–orbit shift and the glass's ε∞, which are VASP's.", "check_against_measurements": {"summary": "This method failed its check, against internal photoemission from one group on 12 channels and photoemission from seven groups on silicon. Between channels, a change in the insulator's conduction edge over the channel's valence edge was 0.68 eV off (root mean square), where 0.5 was allowed and predicting no change gives 0.70. A change of insulator was 0.69 eV off for electrons, against 0.64, and 0.87 for holes, against 0.92. Without silica, both were about twice as far off as predicting no change. Against internal photoemission, the conduction edges of insulators other than silica lay 0.5 eV too low on silicon, on average, and 0.5 eV too high on germanium. Barriers for holes were 0.7 eV too high on average, and Al₂O₃'s and HfO₂'s on silicon 0.9 to 2.3 eV too high. Nine of the alloy channels weren't compared, SiGe among them. The channel's gap, which the barrier for electrons subtracts, is unchecked, as are the density, the permittivity and the bonds.", "properties": {}}, "caveats": ["The potential feels no long-range field, and it sets where the ions near the interface end up, and so the interface's dipole. Melting eight pairs again in r²SCAN moved their mean barriers by up to 0.7 eV, and the standard errors leave that out.", "A stack has a gap if r²SCAN gives it over 0.3 eV at its one k-point. The others are averaged in, and the mean is unsound if they are the majority.", "By our own rule, a cell is partly crystallised if its cations' strongest Bragg peak is over half a perfect crystal's. Glassy ones have 0.15 to 0.4 of it, and some lie between.", "The hybrid's gaps of these glasses can miss those of real films by about 2 eV either way. Silica's is 9.9 eV against a measured 8.9 (Afanas'ev and Stesmans, 2000)."], "against_photoemission": "This very pair wasn't compared. In the check's AlLaO₃ on GaAs, the insulator's conduction edge over the channel's valence edge is 0.48 eV above one group's measured value, and the barrier for holes is 0.13 eV below what follows from that group's gap of the insulator. This design may miss by another amount.", "this_stack": {"electron_barrier_ev": 2.266, "hole_barrier_ev": 2.504, "r2scan_gap_at_one_k_point_ev": 1.73}, "mean_of_all_stacks": {"electron_barrier_ev": 2.252, "hole_barrier_ev": 2.517, "percent_with_a_gap": 100.0}, "partly_crystallised": false, "strongest_bragg_peak_of_the_cations": 0.227, "mean_atom_of_the_channel_faces": {"bonds_to_insulator_anions": 2.0, "bonds_to_insulator_cations": 0.0, "bonds_along_the_face": 0.0, "share_with_under_four_bonds": 0.062}, "largest_force_left_ev_angstrom": 0.407, "quench_ps": 13.8, "structure_from_learned_potential": {"lattice_angstrom": [[11.336, 0.0, 0.0], [0.0, 11.336, 0.0], [0.0, 0.0, 32.534]], "sites_fractional": [["Ga", 0.013, 0.0167, 0.4211], ["Ga", 0.297, 0.2902, 0.4333], ["Ga", 0.9974, 0.5248, 0.4352], ["Ga", 0.2316, 0.7332, 0.4453], ["Ga", 0.5378, 0.0248, 0.4392], ["Ga", 0.7506, 0.2528, 0.4463], ["Ga", 0.5329, 0.5186, 0.4323], ["Ga", 0.7427, 0.7163, 0.4335], ["As", 0.1324, 0.388, 0.3967], ["As", 0.3845, 0.1257, 0.3955], ["As", 0.1347, 0.8678, 0.3916], ["As", 0.3747, 0.633, 0.3961], ["As", 0.6333, 0.3714, 0.3903], ["As", 0.8701, 0.1421, 0.3922], ["As", 0.6372, 0.8777, 0.3953], ["As", 0.8709, 0.6172, 0.3856], ["Ga", 0.0062, 0.2583, 0.3494], ["Ga", 0.2556, 0.0043, 0.3491], ["Ga", 0.0012, 0.7506, 0.3472], ["Ga", 0.2565, 0.5077, 0.3494], ["Ga", 0.5029, 0.2538, 0.3487], ["Ga", 0.7527, 0.0026, 0.3486], ["Ga", 0.5014, 0.7571, 0.351], ["Ga", 0.744, 0.4923, 0.3453], ["As", 0.125, 0.125, 0.3049], ["As", 0.375, 0.375, 0.3049], ["As", 0.125, 0.625, 0.3049], ["As", 0.375, 0.875, 0.3049], ["As", 0.625, 0.125, 0.3049], ["As", 0.875, 0.375, 0.3049], ["As", 0.625, 0.625, 0.3049], ["As", 0.875, 0.875, 0.3049], ["Ga", 0.0, 0.0, 0.2613], ["Ga", 0.25, 0.25, 0.2613], ["Ga", 0.0, 0.5, 0.2613], ["Ga", 0.25, 0.75, 0.2613], ["Ga", 0.5, 0.0, 0.2613], ["Ga", 0.75, 0.25, 0.2613], ["Ga", 0.5, 0.5, 0.2613], ["Ga", 0.75, 0.75, 0.2613], ["As", 0.125, 0.375, 0.2178], ["As", 0.375, 0.125, 0.2178], ["As", 0.125, 0.875, 0.2178], ["As", 0.375, 0.625, 0.2178], ["As", 0.625, 0.375, 0.2178], ["As", 0.875, 0.125, 0.2178], ["As", 0.625, 0.875, 0.2178], ["As", 0.875, 0.625, 0.2178], ["Ga", 0.0, 0.25, 0.1742], ["Ga", 0.25, 0.0, 0.1742], ["Ga", 0.0, 0.75, 0.1742], ["Ga", 0.25, 0.5, 0.1742], ["Ga", 0.5, 0.25, 0.1742], ["Ga", 0.75, 0.0, 0.1742], ["Ga", 0.5, 0.75, 0.1742], ["Ga", 0.75, 0.5, 0.1742], ["As", 0.125, 0.125, 0.1307], ["As", 0.375, 0.375, 0.1307], ["As", 0.125, 0.625, 0.1307], ["As", 0.375, 0.875, 0.1307], ["As", 0.625, 0.125, 0.1307], ["As", 0.875, 0.375, 0.1307], ["As", 0.625, 0.625, 0.1307], ["As", 0.875, 0.875, 0.1307], ["Ga", 0.0032, 0.9988, 0.0857], ["Ga", 0.2536, 0.2473, 0.085], ["Ga", 0.0061, 0.4968, 0.087], ["Ga", 0.2442, 0.7553, 0.086], ["Ga", 0.5031, 0.0006, 0.0856], ["Ga", 0.7488, 0.248, 0.0872], ["Ga", 0.5052, 0.4993, 0.0879], ["Ga", 0.7489, 0.7486, 0.0861], ["As", 0.1282, 0.3714, 0.0393], ["As", 0.3901, 0.1333, 0.0394], ["As", 0.1312, 0.8864, 0.0368], ["As", 0.3762, 0.6253, 0.0463], ["As", 0.6344, 0.3808, 0.0424], ["As", 0.8722, 0.1218, 0.0431], ["As", 0.6251, 0.8754, 0.0399], ["As", 0.8877, 0.6294, 0.0455], ["Ga", 0.9808, 0.2571, 0.9988], ["Ga", 0.2764, 0.0092, 0.9929], ["Ga", 0.9872, 0.7671, 0.9975], ["Ga", 0.2809, 0.4853, 0.0012], ["Ga", 0.5023, 0.2788, 0.9947], ["Ga", 0.7744, 0.9809, 0.9961], ["Ga", 0.4698, 0.7684, 0.0014], ["Ga", 0.787, 0.488, 0.0027], ["O", 0.1541, 0.0525, 0.7957], ["O", 0.0733, 0.0429, 0.4718], ["O", 0.1204, 0.0985, 0.6137], ["O", 0.4116, 0.4572, 0.8765], ["La", 0.54, 0.9424, 0.9256], ["O", 0.7756, 0.9837, 0.6134], ["La", 0.2096, 0.1893, 0.5538], ["O", 0.7096, 0.0486, 0.9499], ["O", 0.8721, 0.0697, 0.775], ["O", 0.241, 0.5705, 0.9556], ["B", 0.1926, 0.1566, 0.8148], ["O", 0.8959, 0.7414, 0.7163], ["O", 0.6058, 0.0245, 0.7311], ["O", 0.6651, 0.8241, 0.6729], ["La", 0.6661, 0.6808, 0.5413], ["La", 0.6526, 0.0924, 0.5295], ["La", 0.5699, 0.4486, 0.828], ["O", 0.9871, 0.1791, 0.9498], ["La", 0.0764, 0.1252, 0.7353], ["O", 0.3609, 0.19, 0.6145], ["O", 0.1781, 0.3616, 0.8897], ["O", 0.565, 0.2745, 0.9417], ["B", 0.8138, 0.4583, 0.4947], ["O", 0.2306, 0.1411, 0.8543], ["O", 0.8039, 0.8011, 0.8002], ["B", 0.0114, 0.9221, 0.6787], ["O", 0.9283, 0.0096, 0.6855], ["La", 0.5385, 0.5171, 0.9333], ["O", 0.3707, 0.8833, 0.9743], ["O", 0.8559, 0.3462, 0.6005], ["O", 0.6553, 0.1383, 0.8435], ["O", 0.6714, 0.605, 0.608], ["B", 0.5363, 0.1528, 0.85], ["O", 0.4701, 0.7082, 0.5652], ["O", 0.8623, 0.7492, 0.4742], ["O", 0.2523, 0.7619, 0.7838], ["O", 0.9095, 0.3917, 0.7233], ["La", 0.796, 0.2498, 0.801], ["O", 0.4627, 0.9482, 0.6361], ["O", 0.0098, 0.6838, 0.9494], ["O", 0.5743, 0.1922, 0.601], ["La", 0.0674, 0.4923, 0.928], ["La", 0.7895, 0.9102, 0.74], ["O", 0.0959, 0.626, 0.5667], ["O", 0.4744, 0.0715, 0.8736], ["La", 0.2355, 0.4608, 0.8321], ["O", 0.262, 0.8272, 0.5987], ["O", 0.3811, 0.5151, 0.6349], ["O", 0.9019, 0.1489, 0.8685], ["O", 0.2883, 0.2942, 0.4913], ["B", 0.4387, 0.4893, 0.6723], ["La", 0.8157, 0.7124, 0.9204], ["B", 0.9099, 0.1798, 0.526], ["O", 0.0917, 0.4857, 0.6964], ["O", 0.1962, 0.8787, 0.8741], ["O", 0.8721, 0.0992, 0.5547], ["O", 0.6275, 0.1507, 0.459], ["La", 0.9251, 0.1563, 0.6236], ["La", 0.7864, 0.2301, 0.9246], ["O", 0.9019, 0.5402, 0.8807], ["O", 0.418, 0.4076, 0.4552], ["O", 0.8571, 0.4537, 0.815], ["O", 0.3318, 0.7463, 0.6941], ["La", 0.9901, 0.4468, 0.5598], ["La", 0.0664, 0.7557, 0.8358], ["B", 0.0958, 0.956, 0.4994], ["B", 0.5196, 0.9868, 0.7583], ["B", 0.3738, 0.3845, 0.4949], ["O", 0.7804, 0.4951, 0.6797], ["O", 0.0354, 0.8464, 0.4981], ["O", 0.885, 0.379, 0.9754], ["B", 0.9815, 0.755, 0.4759], ["O", 0.7865, 0.507, 0.5321], ["O", 0.8343, 0.1927, 0.4933], ["O", 0.517, 0.9595, 0.4896], ["O", 0.1701, 0.9732, 0.5312], ["O", 0.2518, 0.0867, 0.9441], ["B", 0.4578, 0.1642, 0.5906], ["O", 0.6266, 0.6304, 0.4609], ["O", 0.8629, 0.8573, 0.9761], ["O", 0.3837, 0.3814, 0.9751], ["O", 0.1981, 0.2593, 0.792], ["O", 0.1115, 0.927, 0.7039], ["O", 0.1796, 0.3795, 0.5847], ["B", 0.0185, 0.3934, 0.6996], ["La", 0.0698, 0.822, 0.5784], ["La", 0.3312, 0.94, 0.8242], ["O", 0.3925, 0.4732, 0.7834], ["O", 0.4373, 0.8219, 0.8716], ["O", 0.0336, 0.6327, 0.7792], ["La", 0.4329, 0.2709, 0.7562], ["O", 0.627, 0.3175, 0.7728], ["La", 0.2891, 0.7401, 0.9167], ["O", 0.4368, 0.1081, 0.5535], ["O", 0.724, 0.564, 0.9586], ["O", 0.4725, 0.2487, 0.8364], ["O", 0.6202, 0.6129, 0.7826], ["La", 0.1301, 0.7096, 0.7237], ["O", 0.8328, 0.7975, 0.5817], ["O", 0.2888, 0.7521, 0.4957], ["O", 0.0108, 0.2452, 0.5339], ["O", 0.5013, 0.7157, 0.9488], ["O", 0.0074, 0.838, 0.6486], ["O", 0.7608, 0.3758, 0.8712], ["O", 0.4304, 0.0612, 0.7694], ["La", 0.4782, 0.7356, 0.6417], ["La", 0.4339, 0.6668, 0.7508], ["La", 0.3498, 0.2556, 0.9052], ["O", 0.9343, 0.4688, 0.4835], ["La", 0.6064, 0.7573, 0.8349], ["O", 0.7355, 0.3999, 0.4711], ["B", 0.7612, 0.8967, 0.5844], ["O", 0.513, 0.5709, 0.6888], ["O", 0.665, 0.899, 0.5579], ["O", 0.2503, 0.1582, 0.6985], ["La", 0.8151, 0.9795, 0.8467], ["La", 0.835, 0.5985, 0.7639], ["O", 0.7697, 0.284, 0.6781], ["O", 0.1646, 0.617, 0.8726], ["La", 0.2693, 0.9928, 0.6529], ["O", 0.4183, 0.3809, 0.6902], ["B", 0.8406, 0.4603, 0.8573], ["La", 0.8129, 0.706, 0.6511], ["La", 0.6215, 0.0336, 0.6581], ["La", 0.6787, 0.4041, 0.6216], ["La", 0.0799, 0.0557, 0.9016], ["B", 0.8143, 0.3855, 0.6937], ["O", 0.6347, 0.5986, 0.8756], ["O", 0.4024, 0.4421, 0.5288], ["O", 0.0608, 0.6737, 0.4578], ["O", 0.6922, 0.8591, 0.8889], ["O", 0.9529, 0.8801, 0.8796], ["La", 0.3854, 0.8847, 0.5385], ["O", 0.5236, 0.8734, 0.775], ["La", 0.298, 0.5752, 0.5685], ["La", 0.2395, 0.3283, 0.6545], ["O", 0.0391, 0.287, 0.6797]]}, "structure_after_r2scan": {"lattice_angstrom": [[11.336, 0.0, 0.0], [0.0, 11.336, 0.0], [0.0, 0.0, 32.534]], "sites_fractional": [["Ga", 0.0126, 0.014, 0.4246], ["Ga", 0.2867, 0.2829, 0.4316], ["Ga", 0.9796, 0.5164, 0.4352], ["Ga", 0.2173, 0.7254, 0.4459], ["Ga", 0.5221, 0.0043, 0.4389], ["Ga", 0.7412, 0.2269, 0.4474], ["Ga", 0.5209, 0.51, 0.4318], ["Ga", 0.7321, 0.7078, 0.433], ["As", 0.1244, 0.386, 0.3968], ["As", 0.3777, 0.1188, 0.3951], ["As", 0.1277, 0.8633, 0.3925], ["As", 0.3676, 0.6299, 0.3968], ["As", 0.6315, 0.3659, 0.392], ["As", 0.8701, 0.1354, 0.3929], ["As", 0.6311, 0.8695, 0.3945], ["As", 0.8632, 0.6143, 0.3846], ["Ga", 0.0033, 0.2553, 0.3494], ["Ga", 0.2505, 0.0, 0.3491], ["Ga", 0.9968, 0.7471, 0.3473], ["Ga", 0.2523, 0.5045, 0.3497], ["Ga", 0.5001, 0.2495, 0.3494], ["Ga", 0.7506, 0.9983, 0.3491], ["Ga", 0.4967, 0.7515, 0.3507], ["Ga", 0.7385, 0.4868, 0.3452], ["As", 0.125, 0.125, 0.3049], ["As", 0.375, 0.375, 0.3049], ["As", 0.125, 0.625, 0.3049], ["As", 0.375, 0.875, 0.3049], ["As", 0.625, 0.125, 0.3049], ["As", 0.875, 0.375, 0.3049], ["As", 0.625, 0.625, 0.3049], ["As", 0.875, 0.875, 0.3049], ["Ga", 0.0, 0.0, 0.2613], ["Ga", 0.25, 0.25, 0.2613], ["Ga", 0.0, 0.5, 0.2613], ["Ga", 0.25, 0.75, 0.2613], ["Ga", 0.5, 0.0, 0.2613], ["Ga", 0.75, 0.25, 0.2613], ["Ga", 0.5, 0.5, 0.2613], ["Ga", 0.75, 0.75, 0.2613], ["As", 0.125, 0.375, 0.2178], ["As", 0.375, 0.125, 0.2178], ["As", 0.125, 0.875, 0.2178], ["As", 0.375, 0.625, 0.2178], ["As", 0.625, 0.375, 0.2178], ["As", 0.875, 0.125, 0.2178], ["As", 0.625, 0.875, 0.2178], ["As", 0.875, 0.625, 0.2178], ["Ga", 0.0, 0.25, 0.1742], ["Ga", 0.25, 0.0, 0.1742], ["Ga", 0.0, 0.75, 0.1742], ["Ga", 0.25, 0.5, 0.1742], ["Ga", 0.5, 0.25, 0.1742], ["Ga", 0.75, 0.0, 0.1742], ["Ga", 0.5, 0.75, 0.1742], ["Ga", 0.75, 0.5, 0.1742], ["As", 0.125, 0.125, 0.1307], ["As", 0.375, 0.375, 0.1307], ["As", 0.125, 0.625, 0.1307], ["As", 0.375, 0.875, 0.1307], ["As", 0.625, 0.125, 0.1307], ["As", 0.875, 0.375, 0.1307], ["As", 0.625, 0.625, 0.1307], ["As", 0.875, 0.875, 0.1307], ["Ga", 0.0028, 0.999, 0.0861], ["Ga", 0.2548, 0.246, 0.0852], ["Ga", 0.0072, 0.4954, 0.0869], ["Ga", 0.2443, 0.7549, 0.086], ["Ga", 0.5033, 0.0002, 0.0858], ["Ga", 0.7481, 0.2493, 0.0877], ["Ga", 0.5045, 0.4998, 0.0879], ["Ga", 0.7498, 0.7474, 0.0865], ["As", 0.1277, 0.3672, 0.0404], ["As", 0.3931, 0.1347, 0.04], ["As", 0.1311, 0.8872, 0.0379], ["As", 0.3729, 0.6224, 0.0469], ["As", 0.6374, 0.3846, 0.0432], ["As", 0.8699, 0.1216, 0.0454], ["As", 0.6238, 0.8716, 0.0417], ["As", 0.8896, 0.6297, 0.0462], ["Ga", 0.9796, 0.2533, 0.0004], ["Ga", 0.2768, 0.0088, 0.9947], ["Ga", 0.9871, 0.7683, 0.9984], ["Ga", 0.2763, 0.4818, 0.0016], ["Ga", 0.506, 0.2828, 0.9958], ["Ga", 0.7701, 0.9818, 0.9991], ["Ga", 0.4675, 0.7664, 0.0031], ["Ga", 0.7911, 0.4898, 0.0022], ["O", 0.1338, 0.0444, 0.8024], ["O", 0.0875, 0.034, 0.4737], ["O", 0.1043, 0.1165, 0.6153], ["O", 0.4139, 0.4585, 0.8784], ["La", 0.5334, 0.9448, 0.9271], ["O", 0.7659, 0.9529, 0.6225], ["La", 0.1914, 0.1768, 0.5503], ["O", 0.6995, 0.0493, 0.9544], ["O", 0.8565, 0.0837, 0.7759], ["O", 0.2271, 0.5677, 0.9581], ["B", 0.164, 0.1538, 0.8199], ["O", 0.8507, 0.7614, 0.7106], ["O", 0.5608, 0.0195, 0.7235], ["O", 0.6046, 0.8028, 0.6674], ["La", 0.6463, 0.6702, 0.5397], ["La", 0.6311, 0.0782, 0.5266], ["La", 0.5712, 0.4524, 0.827], ["O", 0.9811, 0.1664, 0.9534], ["La", 0.0645, 0.1188, 0.7392], ["O", 0.3476, 0.1944, 0.6069], ["O", 0.1794, 0.3615, 0.8944], ["O", 0.5695, 0.2824, 0.943], ["B", 0.786, 0.4369, 0.4955], ["O", 0.2229, 0.1428, 0.8569], ["O", 0.7642, 0.8275, 0.7949], ["B", 0.9941, 0.9209, 0.6827], ["O", 0.9171, 0.0145, 0.6872], ["La", 0.5445, 0.5188, 0.9334], ["O", 0.3678, 0.88, 0.9773], ["O", 0.839, 0.3339, 0.6019], ["O", 0.6642, 0.1685, 0.8517], ["O", 0.6425, 0.5881, 0.6066], ["B", 0.5418, 0.1659, 0.8527], ["O", 0.4539, 0.6929, 0.561], ["O", 0.8465, 0.7421, 0.4744], ["O", 0.2363, 0.7169, 0.783], ["O", 0.8818, 0.39, 0.7265], ["La", 0.8188, 0.268, 0.8071], ["O", 0.4127, 0.9252, 0.6215], ["O", 0.0107, 0.6914, 0.9495], ["O", 0.5588, 0.178, 0.5948], ["La", 0.0562, 0.4944, 0.9264], ["La", 0.7651, 0.9358, 0.7363], ["O", 0.0594, 0.6019, 0.5636], ["O", 0.4823, 0.0758, 0.8736], ["La", 0.2448, 0.4506, 0.8339], ["O", 0.236, 0.7639, 0.5952], ["O", 0.3405, 0.4956, 0.6346], ["O", 0.9068, 0.1436, 0.8701], ["O", 0.2712, 0.2899, 0.4895], ["B", 0.4019, 0.4691, 0.6708], ["La", 0.8137, 0.7283, 0.9203], ["B", 0.8864, 0.1465, 0.5265], ["O", 0.0592, 0.4902, 0.7015], ["O", 0.1879, 0.8741, 0.8774], ["O", 0.8377, 0.0802, 0.5579], ["O", 0.6107, 0.1322, 0.4561], ["La", 0.9069, 0.1428, 0.6248], ["La", 0.7867, 0.2269, 0.9249], ["O", 0.9108, 0.5825, 0.874], ["O", 0.4074, 0.3955, 0.4534], ["O", 0.8075, 0.4882, 0.8173], ["O", 0.3, 0.7639, 0.692], ["La", 0.9658, 0.4218, 0.556], ["La", 0.0579, 0.7416, 0.8372], ["B", 0.0886, 0.9438, 0.5013], ["B", 0.486, 0.9883, 0.7559], ["B", 0.3604, 0.3764, 0.4932], ["O", 0.7529, 0.4982, 0.6834], ["O", 0.0175, 0.8427, 0.4963], ["O", 0.889, 0.3776, 0.977], ["B", 0.9658, 0.7478, 0.475], ["O", 0.7651, 0.4979, 0.5311], ["O", 0.8259, 0.1401, 0.4899], ["O", 0.5042, 0.9347, 0.4893], ["O", 0.151, 0.954, 0.5368], ["O", 0.2543, 0.0848, 0.9456], ["B", 0.4407, 0.1599, 0.5835], ["O", 0.6209, 0.6155, 0.4607], ["O", 0.8641, 0.8628, 0.9788], ["O", 0.3845, 0.3818, 0.9767], ["O", 0.1414, 0.2566, 0.7987], ["O", 0.0759, 0.9097, 0.7146], ["O", 0.1563, 0.3645, 0.5802], ["B", 0.9945, 0.3916, 0.7045], ["La", 0.0449, 0.7939, 0.577], ["La", 0.3235, 0.9537, 0.8293], ["O", 0.3962, 0.4548, 0.7834], ["O", 0.4285, 0.8266, 0.8738], ["O", 0.9901, 0.6551, 0.7776], ["La", 0.4641, 0.2702, 0.7525], ["O", 0.6452, 0.3172, 0.7758], ["La", 0.2827, 0.7337, 0.918], ["O", 0.417, 0.1005, 0.5472], ["O", 0.732, 0.5685, 0.9584], ["O", 0.4718, 0.2531, 0.8368], ["O", 0.5961, 0.6205, 0.7821], ["La", 0.1097, 0.6965, 0.724], ["O", 0.8135, 0.7856, 0.5801], ["O", 0.2654, 0.7372, 0.4974], ["O", 0.9844, 0.2149, 0.5341], ["O", 0.5013, 0.7147, 0.9508], ["O", 0.0179, 0.8591, 0.6474], ["O", 0.8203, 0.3884, 0.8793], ["O", 0.4126, 0.0723, 0.772], ["La", 0.4344, 0.7104, 0.6366], ["La", 0.4138, 0.6715, 0.749], ["La", 0.3465, 0.255, 0.9081], ["O", 0.9021, 0.4492, 0.4791], ["La", 0.5923, 0.7625, 0.8346], ["O", 0.7107, 0.3531, 0.4824], ["B", 0.7448, 0.8854, 0.5882], ["O", 0.4645, 0.5564, 0.6898], ["O", 0.6414, 0.8977, 0.566], ["O", 0.2272, 0.1222, 0.6955], ["La", 0.8072, 0.9847, 0.8447], ["La", 0.8018, 0.6107, 0.7584], ["O", 0.7407, 0.288, 0.6802], ["O", 0.1675, 0.6072, 0.8729], ["La", 0.2319, 0.9545, 0.6565], ["O", 0.399, 0.3551, 0.686], ["B", 0.8435, 0.4918, 0.858], ["La", 0.7677, 0.7015, 0.6498], ["La", 0.5742, 0.0009, 0.6479], ["La", 0.6592, 0.3888, 0.6206], ["La", 0.0722, 0.0454, 0.9038], ["B", 0.7868, 0.3873, 0.6965], ["O", 0.636, 0.6015, 0.8756], ["O", 0.3893, 0.4347, 0.5266], ["O", 0.0438, 0.6646, 0.4581], ["O", 0.683, 0.867, 0.8882], ["O", 0.9394, 0.8747, 0.8778], ["La", 0.368, 0.8708, 0.5413], ["O", 0.4877, 0.8769, 0.7742], ["La", 0.2659, 0.5586, 0.5655], ["La", 0.2151, 0.2962, 0.6505], ["O", 0.0248, 0.2838, 0.6878]]}, "definitions": "The barrier for holes is the channel's valence edge less the insulator's, and that for electrons is the insulator's conduction edge less the channel's. By our own rule, the glass's valence edge passes over one filled level for every 20 anions, which in oxides usually puts it 0.2 to 0.7 eV under the highest, and with nitrogen can put it further. Its conduction edge passes over up to as many empty levels that are spread over fewer than ten atoms.", "run_times": ["r²SCAN and HSE06 on the channel's crystal in our DFT code (8 atoms): 46 s on 16 vCPUs (Intel Xeon).", "melt, quench and vibrations of the glass with PET-MAD, 6 runs (100 atoms): 1,218 to 2,133 s each on 4 vCPUs (AMD EPYC, Intel Xeon).", "r²SCAN relaxation of the glass in our DFT code, 6 runs (100 atoms): 133 to 934 s each on 16 vCPUs (AMD EPYC, Intel Xeon).", "levels of the glass in our DFT code, once with HSE06 and twice with dielectric-dependent PBE0, 6 runs (100 atoms): 219 to 405 s each on 16 vCPUs (AMD EPYC, Intel Xeon).", "melt and quench of the insulator on the channel with PET-MAD, 10 runs (225 atoms): 486 to 1,730 s each on 16 vCPUs (AMD EPYC, Intel Xeon).", "r²SCAN relaxation of the stack in our DFT code, 10 runs (225 atoms): 354 to 551 s each on 16 vCPUs (AMD EPYC)."]}